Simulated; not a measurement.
{"material": "amorphous Ni₇₀B₃₀", "nominal_atomic_percent": {"B": 30.0, "Ni": 70.0}, "how_its_cells_were_made": "The learned potential PET-MAD-S 1.6 cooled 6 melts of about 100 atoms (starting temperature 2300 to 2500 K) at 62 to 69 K/ps, with its pressure corrected to DFT's, to 45% of their starting temperature, and then to 300 K in a few ps. VASP, in r²SCAN at one k-point, without spin, then relaxed each glass's atoms and volume at 0 K. So fast a quench leaves more disorder than a real glass has, and the composition may really crystallise or unmix.", "cells": 6, "density": {"method": "The volume that VASP's r²SCAN gave after the learned potential's quench.", "known_error": "Against 31 measured amorphous metals it was 3% high on average, and its root-mean-square error in a change was 9%.", "g_per_cm3": 8.06}, "resistivity": {"method": "Calculated by the Kubo–Greenwood formula, in r²SCAN without spin, by our plane-wave PAW DFT code, at 500 eV on a shifted 3×3×3 mesh. The formula's delta function is broadened to a half-width of 0.1 eV at 1/e of its height. The cells' conductivities are averaged over the axes and then over the cells. The structure is VASP's relaxed one, with no thermal motion, so the temperature enters only by the Fermi function. Spin–orbit coupling, localisation beyond the cell, and a real sample's impurities, voids and surfaces are left out.", "known_error": "It narrowly missed our bar on 93 measured amorphous metals with under 40% of Mn, Fe and Co. It was about 10% low on average, and the root-mean-square error of the logarithm was 26% (32% among films), against 53% for one constant. By a split made afterwards, the 71 that are based on transition metals give 21% against 28%, with 83% of clearly different pairs in the right order, where our bar is 85%. All ten that measure over 300 µΩ cm came out at 0.4 to 0.7 of that. Only one of the 93 held nitrogen, and none was a boride or phosphide of an early transition metal.", "numerical_tests": "In tests on other cells, a 4×4×4 mesh moved seven resistivities by −2 to +7%. In PBEsol, 200 atoms moved three glasses' by about 1%, and raised a better conductor's by 19%. Our own sum on VASP's matrix elements agreed within 3% in three cells, in r²SCAN and PBEsol.", "cautions": ["Some of these results are doubtful; see the notes after them."], "at_300_k_microohm_cm": 111.0, "its_standard_error_over_the_cells": 3.0, "by_cell_microohm_cm": {"1": 123.0, "2": 109.0, "3": 102.0, "4": 113.0, "5": 111.0, "6": 112.0}, "at_other_broadenings_microohm_cm": {"0.05 eV": 115.0, "0.2 eV": 115.0, "0.4 eV": 126.0}, "notes_on_the_results": {"cautions": ["In cells 3, 4, 5 and 6, the program found no broadening at which the conductivity is level at 300 K.", "Among the checked alloys that were calculated at 100 to 200 µΩ cm, one constant did as well as this method (22%), so a small difference from another such alloy may not be real."]}}, "thermal_conductivity": {"method": "The electrons' part is from the same Kubo–Greenwood sums, in r²SCAN without spin, by our plane-wave PAW DFT code. The vibrations' part is by the harmonic theory of Allen and Feldman, in r²SCAN without spin, by our plane-wave PAW DFT code. That relaxed the atoms of cells 1 and 2 again, and found the force constants by perturbation theory, at 500 eV and Γ with the levels smeared by 0.2 eV. They were interpolated to 4×4×4 wavevectors, and the theory's delta function was given a standard deviation of 0.81 meV. The structure is frozen at every temperature. Anharmonicity and the long free paths of sound waves are left out.", "known_error": "It failed our check on 17 totals from laboratories, with a root-mean-square error of the logarithm of 44%, against 42% for a guess from one resistivity for all. Without one paper's three Fe–Sn films, whose values are indirect, those are 27 and 39%. By a split made afterwards, the seven non-magnetic ones, all bulk glasses of Zr or Pd, give 9 and 15%, but are too few to judge by. The electrons' part has the resistivity's error. In five non-magnetic glasses the vibrations' part was 0.4 to 0.8 of what the measured total leaves after the Wiedemann–Franz law. Only room temperature was compared.", "total_at_300_k_w_per_m_k": 7.6, "electrons_part_at_300_k_w_per_m_k": 6.67, "their_lorenz_number_v2_per_k2": 2.48e-08, "vibrations_part_at_300_k_w_per_m_k": 0.93, "total_by_temperature_w_per_m_k": {"100 K": 2.8, "150 K": 4.09, "200 K": 5.29, "250 K": 6.46, "300 K": 7.6, "400 K": 9.86, "500 K": 12.1, "600 K": 14.3}}, "thermopower": {"method": "The same Kubo–Greenwood sums, in r²SCAN without spin, by our plane-wave PAW DFT code.", "known_error": "It isn't converged in the mesh or the broadening, and halving or doubling that flipped its sign in about a third of 270 alloys. In three papers' nine glasses, eight of them based on Ca or Ga, its sign was right, and its root-mean-square error was 4 µV/K, against 6 for guessing zero. It didn't follow their changes with composition.", "at_300_k_microvolt_per_k": 3.1, "its_standard_error_over_the_cells": 0.8, "at_other_broadenings_microvolt_per_k": {"0.05 eV": 6.2, "0.2 eV": 0.9}}, "density_of_states": {"method": "Our sums over the same levels, in r²SCAN without spin, by our plane-wave PAW DFT code, each broadened by exp(−x²/s²) with s = 0.15 eV, and counting both spins.", "known_error": "It wasn't checked against measurements. A measured Sommerfeld coefficient is larger than the bare one, by the electrons' coupling to vibrations and spins.", "at_the_fermi_level_per_ev_and_atom": 0.55, "bare_sommerfeld_coefficient_mj_per_k2_and_mole_of_atoms": 1.3, "by_depth_below_the_fermi_level_per_ev_and_atom": {"0.5 eV": 1.46, "1 eV": 1.89, "1.5 eV": 1.72, "2 eV": 1.44, "2.5 eV": 1.45, "3 eV": 1.51, "3.5 eV": 1.34, "4 eV": 0.91, "4.5 eV": 0.8, "5 eV": 0.52, "5.5 eV": 0.4, "6 eV": 0.35, "6.5 eV": 0.32, "7 eV": 0.23, "7.5 eV": 0.03, "8 eV": 0.11}}, "thermodynamics": {"method": "Our harmonic sums over the modes of cells 1 and 2, in r²SCAN without spin, by our plane-wave PAW DFT code, at constant volume and with no part for electrons or spins.", "known_error": "They weren't checked against measurements. They leave out anharmonicity, expansion, the glass transition and the configurational entropy.", "heat_capacity_j_per_g_k": {"100 K": 0.225, "150 K": 0.326, "200 K": 0.393, "250 K": 0.437, "300 K": 0.467, "400 K": 0.504, "500 K": 0.523, "600 K": 0.534}, "vibrational_entropy_at_300_k_j_per_k_and_mole_of_atoms": 23.5, "zero_point_energy_mev_per_atom": 54.1}, "run_times": ["r²SCAN ground state and Kubo–Greenwood sums in our DFT code, 6 runs (100 atoms): 103 to 137 s each on 16 vCPUs (AMD EPYC).", "r²SCAN relaxation, perturbation theory and Allen–Feldman sums in our DFT code, 2 runs (100 atoms): 522 to 523 s each on 16 vCPUs (AMD EPYC)."]}